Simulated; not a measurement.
{"fragment": "NiCl", "formula": "NiCl", "covered_by": "Cl*, 7 in the cell, or 7.5 a nm²", "face": "NiAl(110)", "about": "Part of a network of reactions for the thermal atomic layer deposition of NiAl on itself. The slab was cut from the crystal at rev-vdW-DF2's lattice (a = 2.881 Å), and is 6.2 Å thick, with its lowest 50% of atoms held and Al and Ni outermost. In rev-vdW-DF2 it had the lowest surface energy of 8 endings of 5 low-index faces that aren't polar, each in its smallest cell, at chemical potentials midway between those of the film's equilibria with its two neighbouring solids. In rev-vdW-DF2's tests of this slab with Cl, CO and an adatom, a finer k-mesh than the energies' moved an energy of adsorption by up to 0.02 eV (1.2%), a wider cell (where the site was the same) by 0.01 eV (1.1%), and more held layers by 0.04 eV (2.9%), where the percentages are of those energies' mean size.", "method": "Plane-wave PAW DFT in our DFT code. rev-vdW-DF2 made the structures and vibrations, from starts that learned potentials proposed, and r²SCAN+rVV10, optB88-vdW and RPBE are single points on those structures. optB88-vdW is close kin to rev-vdW-DF2, so their agreement shows little. RPBE has no dispersion, so it binds large fragments too weakly, to the slab and to each other. A star marks what is adsorbed. Energies are electronic, with no zero-point energy unless they say so. PET-MAD ran with D3 dispersion. The slab is Al32Ni32, with its lowest 32 atoms held, in a cell of 0.94 nm² by 22.5 Å, with a dipole correction. Its k-mesh is 2×2 shifted for structures and 3×3 for energies, which are extrapolated from a Gaussian smearing of 0.2 eV. Each energy had a search for lower electronic states. rev-vdW-DF2's also tested for a magnet, and the other methods have spin only where it found one. In a bond or a structure the slab's atoms are marked (s) and the layer's (l), and z is from the slab's highest atom under the layer alone. Atoms count as bonded within 1.22 times the sum of their covalent radii plus 0.1 Å, and hollows of different stacking aren't told apart. Wavenumbers are with the slab held still, so by the reduced mass the stretch of a bond to one of its atoms is too low, by up to about half where that atom is much the lighter. The layer is held still too, so the stretch of a heavy atom's bond to one of its light atoms can be several times too low. The layer's copies are spectators, and whatever the equation names is added to them. Every structure has that same count, which stay whole on the slab but are arranged anew, and its energy is taken against the layer alone, as its own search arranged it, which needn't be the lowest way. What is added can squeeze the spectators into the rest of a small cell, which can cost more than on a wide face at this coverage. Only a metal atom that is added, bare or in a complex, may bond to spectators, and not if one of its ligands is their like. Any other bond to one counts as another species, and so as another step. Whether such a layer would form, or last at a process's temperature, isn't tested here.", "the_layer_alone_in_rev-vdW-DF2": {"copies_by_their_bonds": {"Cl to 2 Al and 1 Ni": 7}}, "known_errors": ["Against 9 binding energies of H, O and small molecules on Ru, Rh and Ir, derived from measurements, the mean absolute error was 0.33 eV (29% of the mean size) in rev-vdW-DF2, 0.49 (43%) in r²SCAN+rVV10, 0.33 (29%) in optB88-vdW and 0.29 (25%) in RPBE. In rev-vdW-DF2, all of them were too strong. RPBE's error is mostly that of NH₃ and two alkanes, which it binds too weakly or not at all. In rev-vdW-DF2, 7 differences between them of over 0.2 eV (0.61 on average) were 25% off, and 100% had the right sign. So rev-vdW-DF2 missed our pass mark (0.2 eV and 25%, with differences under 50% off and 85% right in sign). Trends between faces are barely tested. No measured case had a halogen, a precursor or a large ligand, or was on Mo or a compound.", "In all 26 whole reactions that were checked against tabulated enthalpies (of metal halides, carbonyls and RuO₄), all four methods put the way from the gaseous precursor to the film too far uphill, by a mean 1.6 to 1.9 eV a molecule (47% to 57% of the mean size). Their spread doesn't show this error, and how it's shared among the steps is unknown.", "That check is of clean faces. Among spectators only two values were checked, water's binding among O on Ru and CO's barrier to burning among O on Rh (with 0.44 of a layer, against the measured 0.5), and the mean absolute error was 0.18 eV (20% of the mean size) in rev-vdW-DF2, 0.33 (37%) in r²SCAN+rVV10, 0.18 (21%) in optB88-vdW and 0.27 (30%) in RPBE. These are too few for a pass.", "A lower arrangement may exist. A fragment that is no step's reactant has seldom had such a start.", "Of 161 random states and tops on covered faces, a search twice as long from another seed found one lower by over 0.1 eV for 29 (18%), by 1.12 eV at most, and only a higher one for 25. It found one for 1 of the 2 that had none.", "In 14 random cases with no spin in the narrower cells, VASP's r²SCAN+rVV10 gave the saddles' heights over their two ends within 0.008 eV of this program's on average (1.0% of their mean size), and 0.04 eV at worst."], "search": "The learned potential PET-MAD relaxed 72 starts, and then 32 changes to the lowest. Some were set aside, as it bonded to a spectator (67 starts). Another learned potential relaxed the lowest again. DFT relaxed 3 of the proposed structures.", "reaction": "Ni(solid) + HCl(g) → NiCl* + 0.5 H2(g)", "its_energy_eV": {"covered": {"rev-vdW-DF2": -0.16, "r²SCAN+rVV10": -0.05, "optB88-vdW": -0.29, "RPBE": 0.2, "range": "0.49 eV, 280% of their mean size (0.24 eV without RPBE)", "signs": "differ, but only by RPBE's"}, "clean": {"rev-vdW-DF2": -0.48, "r²SCAN+rVV10": -0.39, "optB88-vdW": -0.59, "RPBE": -0.21}}, "rise_from_the_clean_face_eV": {"rev-vdW-DF2": 0.32, "r²SCAN+rVV10": 0.34, "optB88-vdW": 0.3, "RPBE": 0.41, "range": "0.11 eV, 32% of their mean size (0.04 eV without RPBE)", "signs": "agree"}, "in_rev-vdW-DF2": {"bonded": "Ni to 2 Al and 1 Ni", "bonded_on_the_clean_face": "Ni to 2 Al and 2 Ni; Cl to 1 Al", "bonds_to_the_slab_Å": {"Ni1–Ni(s)": [2.27], "Ni1–Al(s)": [2.32, 2.32]}, "own_bonds_Å": {"Ni1–Cl2": 2.07}, "bader_charge_e": -1.02, "bader_charges_e": {"Ni1": -0.52, "Cl2": -0.51}, "work_function_eV": {"the_layer_alone": 5.04, "with_it": 5.8}, "wavenumbers_cm-1": "34 38 141 145 169 423", "to_the_nearest_spectators_Å": ["Ni1–Cl(l) 3.65", "Ni1–Cl(l) 3.65", "Ni1–Cl(l) 3.66"], "structure_Å": "Ni1 0.00 0.00 1.55; Cl2 0.24 -0.17 3.60; Al(s) -0.01 -1.72 0.00; Al(s) 1.62 0.58 0.00; Ni(s) -0.94 0.66 -0.40; Cl(l) -0.06 -3.64 1.75; Cl(l) 3.41 1.27 1.75; Cl(l) -3.46 -1.19 1.78"}, "run_times": ["a search for a fragment's layers with the learned potential PET-MAD (80 atoms): 1,263 s on 16 vCPUs (AMD EPYC).", "anneals by molecular dynamics, and relaxations with a learned potential, and not DFT (71 atoms): 109 s on one shared H100.", "relaxations with a learned potential, and not DFT, 2 runs (71 to 73 atoms): 1 to 2 s each on one shared H100.", "rev-vdW-DF2 relaxation of a slab in our DFT code, 7 runs (71 to 73 atoms): 41 to 165 s each on 16 vCPUs (AMD EPYC, Intel Xeon).", "rev-vdW-DF2 single point on a slab in our DFT code, with a search for lower electronic states, 3 runs (71 to 73 atoms): 35 to 310 s each on 16 vCPUs (AMD EPYC, Intel Xeon).", "a search for a fragment's poses with the learned potential PET-MAD (66 atoms): 94 s on 16 vCPUs (AMD EPYC).", "a search for a fragment's poses among spectators with the learned potential PET-MAD (73 atoms): 169 s on 16 vCPUs (AMD EPYC).", "r²SCAN+rVV10 single point on a slab in our DFT code, with a search for lower electronic states, 2 runs (71 to 73 atoms): 96 to 172 s each on 16 vCPUs (AMD EPYC, Intel Xeon).", "optB88-vdW single point on a slab in our DFT code, with a search for lower electronic states, 2 runs (71 to 73 atoms): 33 to 52 s each on 16 vCPUs (AMD EPYC, Intel Xeon).", "RPBE single point on a slab in our DFT code, with a search for lower electronic states, 2 runs (71 to 73 atoms): 26 to 94 s each on 16 vCPUs (AMD EPYC, Intel Xeon).", "rev-vdW-DF2 force constants of an adsorbate by finite differences in our DFT code (73 atoms): 112 s on 16 vCPUs (AMD EPYC)."]}